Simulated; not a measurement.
{"formula": "Mo2BC", "space_group": "Cmcm", "property": "relaxed structure and ground state", "method": {"name": "vdW-DF-cx", "program": "VASP 6.6.1", "in_general": "The crystal is relaxed with density functional theory in VASP, a plane-wave PAW code, using vdW-DF-cx, a nonlocal van der Waals functional, with spin. DFT starts from a learned potential's guess (PET-MAD or PET-OMat) where that lies near the starting structure, and from the starting structure too where the guess goes far. A few collinear magnetic orders are tried wherever a moment survives, and the relaxation keeps the starting symmetry unless such an order lowers it. All this is at 0 K, for perfectly ordered crystals, without zero-point energy, spin–orbit coupling or a Hubbard U. VASP gives the energies, forces and stresses, and our own optimiser moves the atoms and the cell, with the stress corrected for the finite cutoff."}, "structure": {"cell": {"a": 3.086, "b": 17.399, "c": 3.059}, "sites": [["Mo", "4c", 0, 0.0721, 0.25], ["Mo", "4c", 0, 0.315, 0.25], ["B", "4c", 0, 0.4713, 0.25], ["C", "4c", 0, 0.1916, 0.25]], "relaxed_in": "vdW-DF-cx", "starting_structure": "a calculated one from the Materials Project", "before_relaxation": {"space_group": "Cmcm", "cell": {"a": 3.115, "b": 17.541, "c": 3.077}, "sites": [["Mo", "4c", 0, 0.0719, 0.25], ["Mo", "4c", 0, 0.3145, 0.25], ["B", "4c", 0, 0.4721, 0.25], ["C", "4c", 0, 0.1912, 0.25]]}}, "values": {"volume_Å3_per_atom": 10.27, "density_g_per_cm3": 8.68, "formation_energy_eV_per_atom": -0.338, "band_gap_eV": 0.0, "magnetic_order": "none"}, "notes_on_the_results": {"notes": ["Relaxed Mo₂BC: space group Cmcm, 8 atoms in the primitive cell, 10.27 Å³ per atom, 8.68 g/cm³", "Neighbours: Mo1 has 1 C at 2.08 Å, 6 B (4 at 2.30 and 2 at 2.34 Å) and 10 Mo at 2.93 to 3.09 Å. Mo2 has 5 C (1 at 2.15 and 4 at 2.18 Å), 1 B at 2.72 Å and 12 Mo at 2.93 to 3.14 Å [MoC₅B octahedron, uneven bonds, angles 87 to 93°]. B has 2 B at 1.83 Å (114° apart) and 7 Mo (4 at 2.30, 2 at 2.34 and 1 at 2.72 Å). C has 6 Mo (1 at 2.08, 1 at 2.15 and 4 at 2.18 Å).", "Formation energy: −0.338 eV per atom, from bcc Mo (space group Im-3m), α-rhombohedral B (space group R-3m) and graphite (space group P6_3/mmc).", "Magnetism: no moments. No lower state came from starting with parallel spins.", "Band gap (vdW-DF-cx): none, so it is a metal. The density of states at the Fermi level, averaged over about 0.1 eV, is 0.37 per eV per atom."]}, "run_times": {"this_calculation": ["VASP, vdW-DF-cx single point, 4 runs (8 atoms): from 27 s (60 k-points, spin-polarised, light settings) to 75 s (640 k-points) on 16 vCPUs (AMD EPYC), summing to 3.2 min.", "The learned potential PET-OMat, finite-difference Hessian to precondition DFT's relaxation, 2 runs (8 atoms): 7 to 8 s each on 4 vCPUs (AMD EPYC).", "VASP, vdW-DF-cx relaxation, 2 runs (8 atoms): 2.9 min (640 k-points, 3 steps) and 2.9 min (240 k-points, 5 steps) on 16 vCPUs (AMD EPYC).", "VASP, vdW-DF-cx single point with band energies (8 atoms, 640 k-points, bands at 264 k-points): 1.8 min on 16 vCPUs (AMD EPYC).", "Together these used 2.9 vCPU-hours."]}}